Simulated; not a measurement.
{"formula": "ScAl7N8", "space_group": "Cm", "property": "point defect", "of": {"defect": "N on Al's site", "site": ["Al", "2a", 0.5068, 0, 0.0055]}, "method": {"name": "r²SCAN supercell at one k-point, searched from several starting structures in PBEsol, corrected for its size, and set against HSE06's band edges, with the energies of the states that are stable or nearly so from a larger supercell of 128 atoms", "program": "VASP 6.6.1, with our DFT code for the band edges and the permittivity, and pydefect 0.10.1 for the correction", "known_error": "This sort of defect wasn't checked systematically, but donors' levels deeper than 0.1 eV were 0.4 eV from measured ones on average, and anion vacancies' 0.6 eV; formation energies were 0.5 eV off for Schottky and Frenkel pairs, nearly all in halides, and a like calculation of neutral oxygen vacancies was 0.8 eV off; those tests had no larger supercell."}, "notes": ["The remaining notes are on the crystal's structure and ground state.", "The gap in r²SCAN is typically 20 to 30% too narrow, by our tests."], "caution": "Some of these results are doubtful; see the notes after them.", "values": {"host_band_gap_eV": 5.35, "stable_charges": null, "transition_levels": [{"charges": "+2/0", "above_valence_band_eV": 1.4, "below_conduction_band_eV": 3.95}, {"charges": "0/-1", "above_valence_band_eV": 2.75, "below_conduction_band_eV": 2.6}, {"charges": "-1/-2", "above_valence_band_eV": null, "below_conduction_band_eV": null}, {"charges": "-2/-3", "above_valence_band_eV": null, "below_conduction_band_eV": null}, {"charges": "-3/-4", "above_valence_band_eV": 5.06, "below_conduction_band_eV": 0.29}], "formation_energy_with_fermi_level_at_valence_band_top_eV": {"+2": 4.67, "+1": 6.1, "0": 7.46, "-1": 10.21, "-2": null, "-3": 18.16, "-4": 23.22}, "formation_energy_with_fermi_level_in_mid_gap_eV": 7.46, "growth_for_these_energies": {"favours_the_defect": "most", "chemical_potentials_from_elements_at_0_K_eV": {"N": -1.03, "Al": -2.23}, "in_equilibrium_with": ["the phases into which the crystal would decompose, in its place", "N₂ gas at 1000 K and 1 bar", "solid ScN from the Materials Project"]}, "opposite_growth": {"chemical_potentials_from_elements_at_0_K_eV": {"N": -3.06, "Al": -0.21}, "in_equilibrium_with": ["the phases into which the crystal would decompose, in its place", "solid AlN from the Materials Project", "solid ScAl₃ from the Materials Project"], "adds_to_formation_energy_eV": 4.05}, "unpaired_electrons": {"+2": 0, "0": 0, "-1": 1, "-2": 0, "-3": 1, "-4": 0}, "capture_of_a_carrier": {"charge_before": -1, "captures": "hole", "zero_phonon_line_eV": 2.75, "relaxation_energy_eV": 0.8, "mean_phonon_energy_meV": 90, "huang_rhys_factor": 8.9, "classical_barrier_to_nonradiative_capture_eV": 1.19, "emission_peak_if_radiative_eV": 1.95, "emission_width_at_300_K_eV": 0.65}}, "structure": {"cell": {"a": 10.037, "b": 6.321, "c": 7.426, "beta": 132.42}, "sites": [["Sc", "2a", 0, 0, 0], ["Al", "2a", 0.0914, 0, 0.6677], ["Al", "2a", 0.5068, 0, 0.0055], ["Al", "2a", 0.5827, 0, 0.6645], ["Al", "4b", 0.2544, 0.253, 0.5017], ["Al", "4b", 0.3413, 0.2476, 0.1728], ["N", "2a", 0.2063, 0, 1.0004], ["N", "2a", 0.2828, 0, 0.6683], ["N", "2a", 0.7004, 0, 0.0034], ["N", "2a", 0.762, 0, 0.6476], ["N", "4b", 0.0329, 0.2643, 0.1804], ["N", "4b", 0.4455, 0.2523, 0.5033]], "relaxed_in": "r²SCAN", "starting_structure": "an ordered model of a disordered alloy, made by putting other elements into a structure from the Materials Project or the Crystallography Open Database and relaxing it with the learned potential PET-OMat"}, "ground_state": {"method": "r²SCAN", "program": "our DFT code", "energy_above_hull_meV_per_atom": 84, "magnetic_order": "none"}, "notes_on_the_results": {"notes": ["Charges from +2 to −4 were calculated, in a supercell of 64 atoms whose images lie 9.8 Å apart. There, at one mean-value k-point, away from Γ, VASP relaxed 109 defect structures with PBEsol, and then, with r²SCAN, the best at each charge that the defect held. A relaxation stops, often at its first step in the second functional, once it is predicted to gain under 4 meV more in the first or 8 meV in the second, and that gain is counted. One that runs out of steps may have up to 50 meV left. The size correction (after Kumagai and Oba) uses a static permittivity of 8.4 to 10.0 by axis. Each of three sites of Al had its own search through the charges. The numbers here are for the site Al2, on which the defect costs least in r²SCAN, to within 0.05 eV, at a charge of 0. Of the five sites that Al has, only three were calculated.", "Aligned by the mean electrostatic potential, HSE06's valence-band top lies 0.64 eV below r²SCAN's, and its conduction-band bottom 0.03 eV above r²SCAN's, whose gap is 4.67 eV with the supercell's settings. Unless it is said below, a deep level stays put while those edges move, so its depth changes by that edge's shift.", "With r²SCAN, VASP also relaxed the states that are stable or nearly so in a larger supercell, of 128 atoms whose images lie 11.9 Å apart, and corrected them likewise. That changed their energies by +0.10 eV at +2, +0.06 eV at +1, +0.27 eV at 0, +0.23 eV at −1, +0.19 eV at −2, +0.26 eV at −3 and +0.37 eV at −4. The results include those changes, while the structures, the relaxation that follows a capture and any other state's energy are the first cell's. Counting from the valence-band top, the first cell alone gave (+2/0) at 1.31 eV; (0/−1) at 2.80 eV; (−1/−3) at 3.95 eV; (−3/−4) at 4.95 eV. Not all of that is settled. A still larger cell might move (−3/−4) and the formation energy by up to as much again, either way.", "The level (+2/0) takes more than one electron at once, but there the charge +1 lies 0.03 eV higher, so near that a negative U isn't shown.", "At a charge of +2, it has 3 N at 1.36 Å, where Al had 4 N at 1.87 to 1.95 Å, and lies 0.8 Å off the site. At a charge of 0, it has 2 N at 1.33 Å, where Al had 4 N at 1.87 to 1.95 Å, and lies 1.2 Å off the site. At a charge of −1, with one unpaired electron and 62% of the atoms' spin on one N, it has 2 N at 1.42 Å, where Al had 4 N at 1.87 to 1.95 Å, and lies 1.1 Å off the site. At a charge of −3, with one unpaired electron and 59% of the atoms' spin on one N, it has 1 N at 1.39 Å, where Al had 4 N at 1.87 to 1.95 Å, and lies 1.5 Å off the site. At a charge of −4, it has 1 N at 1.51 Å, where Al had 4 N at 1.87 to 1.95 Å, and lies 1.5 Å off the site.", "These energies put the crystal 84 meV per atom above its competing phases of other formulas, so it is taken as level with them, which narrows the chemical potentials' range or fixes them.", "At a charge of −1 the defect can capture a hole from the valence-band top, which frees 2.75 eV. The atoms then move, by 1.1 amu^½ Å in mass-weighted distance, and give 0.80 eV to phonons, so the emission peaks at 1.95 eV. Of that relaxation, 0.23 eV is the correction for the cell's size, mostly for the ions' polarisation beyond it. The motion and its forces are only those within the cell. By the forces that set off that motion, the phonons' mean energy is 90 meV, and so the Huang–Rhys factor is 8.9. That makes the band 0.63 eV wide at half its height in the cold, and 0.65 eV at 300 K. The two states' parabolas cross 1.2 eV up, which is the classical barrier to capture without light. Any error in HSE06's gap passes into these energies. Stiff modes rule the phonons' mean energy, so the Huang–Rhys factor is a lower bound. The hole is taken from its band's edge, though by this method it first traps itself in this crystal, by 0.41 eV, which would lower the zero-phonon line by as much. In our tests in GaN, this method's emission peaks were 0.15 to 0.9 eV too low.", "That near the conduction-band bottom, and at so high a charge, (−3/−4) may not lie in the gap at all, given the error of the correction for the cell's size.", "The levels on the other sites are only for information, and are from r²SCAN's energies in the first supercell, counted from HSE06's valence-band top. On Al4 it costs 0.74 eV more in mid-gap, and has (+2/+1) at 1.37 eV; (+1/−1) at 2.40 eV; (−1/−3) at 3.93 eV; (−3/−4) at 4.63 eV. On Al1 it costs 1.63 eV more in mid-gap, and has (+2/+1) at 0.89 eV; (+1/0) at 2.06 eV; (0/−1) at 2.69 eV; (−1/−2) at 3.14 eV; (−2/−3) at 3.95 eV; (−3/−4) at 4.63 eV.", "The closed shell at a charge of −2 came out unstable beside a stable open one, from whose structure it wasn't started. So a lower form or spin of it may have been missed, and its energy and levels aren't settled. A separate search, for the crystal's doping limits, found this defect lower in the first supercell, with a formation energy at the valence-band top of 3.81 eV at a charge of +3, though perhaps on another site. So a stable charge or a level may be missing or wrong here.", "These numbers aren't settled, and are only for information. The charges that came out stable are +2, 0, −1, −3 and −4. With the Fermi level at the valence-band top, the formation energy came out at 14.45 eV at a charge of −2. Counted from the valence-band top, the runs put the level (−1/−3) at 3.97 eV.", "N₂ is taken as no richer than at 1000 K and 1 bar, and all else is at 0 K. No growth is in equilibrium with so unstable a crystal. Its own atoms' chemical potentials are on average 0.08 eV higher than those that are used, and one element's may be several times that, which would shift the formation energies, but not the levels.", "The size correction reaches 4.1 eV in the first supercell, so the energy at a charge of −3 and −4 is less sure. Its structure at a charge of −2 isn't described here, and may differ by bonds that are broken or made. Only the nearest neighbours are listed, so longer bonds may be left out. An element's sites are numbered in the order in which the structure lists them. HSE06 often makes so wide a gap too narrow, by a few tenths of an eV or, in the widest, by over 2 eV, so levels may lie further from one edge or both than is given, and one just inside the true gap may be missed. The edges' error also passes into the formation energies of charged states, and of those with a shallow or localised carrier."]}, "run_times": {"this_property": ["Our DFT code, r²SCAN single point (16 atoms, 63 k-points): 8 s on 4 vCPUs (AMD EPYC).", "Our DFT code, HSE06 single point with band energies (16 atoms, 32 k-points, bands at 3 k-points): 47 s on 16 vCPUs (AMD EPYC).", "Our DFT code, r²SCAN single point with band energies (16 atoms, 108 k-points, bands at 4 k-points): 12 s on 4 vCPUs (AMD EPYC).", "Our DFT code, r²SCAN DFPT Γ-point phonons, permittivity and Born charges with their ground state (16 atoms, 63 k-points, 63-point k-mesh for the density and further k-points of its own for the field's response): 95 s on 16 vCPUs (Intel Xeon).", "pydefect, finite-size charge corrections, 111 runs: 1 to 4 s each on 4 vCPUs, summing to 4.2 min.", "Its runs, timed or not, include those on the perfect crystal, and any on an element, but not those behind its hull of competing phases."]}}